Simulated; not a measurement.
{"material": "amorphous SiO₂/largely crystalline HfO₂ with an oxide layer of 75% C and 25% Ag", "family": "dipole layers between amorphous silica and largely crystalline hafnia", "design": {"dopant": "C", "codopant": "Ag", "share": 25}, "added_cations_1e14_per_cm2": {"Ag": 1.81, "C": 5.44}, "method": "Learned potentials made this structure. NEP89 quenched the two films, and PET-MAD relaxed them, and then, with every mass set to 25 u, melted the middle of the stack at 5000 K, held it at 3200 K for 4.5 ps, cooled it to 1400 K in 9 ps and then to 100 K, and relaxed it. r²SCAN at 500 eV (PAW, Γ point, dipole correction) then relaxed it for up to 12 steps, towards 0.12 eV/Å. Atoms tagged 0 stayed where the potentials put them, and those tagged 2 moved as one body. The undoped stacks' and crystalline oxides' values were calculated beforehand in the DFT code, with the same PAW files. A threshold shift is the vacuum step of a blank, which is the same stack with a layer of HfO₂, less this stack's. In trials with C alone, no chain of bonds joined the silica to the hafnia in 12 of 16 cells. The shift of such a cell is that of two separate faces with the oxide between them, and not of a bonded gate stack. About half of the carbon was free CO₂.", "check_against_measurements": "This method missed its check: for six elements, differences between mean shifts were 0.32 V off, where 0.25 was allowed and predicting no change gives 0.44. That supports a large change's direction, and not its size. The other quantities are unchecked. No measured shift was compared for Ag. No measured shift was compared for C.", "limits": "There is no silicon channel, gate metal or fixed charge, and the layer was put at the interface by hand. The potentials have no explicit long-range electrostatics. PET-MAD's energies favour large dipoles more than r²SCAN's do, so it probably exaggerates differences between layers. The slab's free faces can set its gap. The melt's height is fixed by an assumed volume for each oxide, which the added thickness mostly repeats.", "note": "This is one small glass. Its step scatters from glass to glass by 0.6 to 1.2 V, depending on the layer, so only the mean of many is a prediction. A state's shares are as the DFT code divides it among the atoms, and another division would give other shares.", "zero_of_the_shifts": "The blank only adds HfO₂ to HfO₂, which should shift nothing, yet its vacuum step lies 0.26 ± 0.05 V from that of the stack with no layer, for an unknown cause. So the zero of these shifts is unsure by about that much, and those from the blank were mostly more negative than the measured ones.", "threshold_shift_of_all_cells_V": {"mean": -0.97, "standard_error": 0.121, "cells": 117, "mean_from_the_stack_with_no_layer": -0.696}, "r2SCAN": {"vacuum_step_hafnia_less_silica_eV": -0.824, "slab_gap_eV": 3.667, "highest_filled_state_shares": {"O": 0.62, "Si": 0.0, "Hf": 0.02, "Ag": 0.35, "C": 0.02}, "lowest_empty_state_shares": {"O": 0.58, "Si": 0.16, "Hf": 0.01, "Ag": 0.22, "C": 0.03}, "threshold_shift_V": -1.12, "largest_force_left_eV_per_angstrom": 0.208, "dopants": {"Ag": {"effective_coordination_number": 2.19, "oxygen_bond_angstrom": 2.218, "share_of_its_oxygens_on_Si": 0.4, "share_of_its_oxygens_on_Hf": 0.0}, "C": {"effective_coordination_number": 2.3, "oxygen_bond_angstrom": 1.201, "share_of_its_oxygens_on_Si": 0.0, "share_of_its_oxygens_on_Hf": 0.36}}, "Si_O_Si_bridges": 47, "oxygens_on_one_Si": 2, "O_O_bonds": 0}, "structure_from_the_learned_potentials": {"cell_angstrom": [10.5, 10.5, 30.0], "elements": "O O O O O Si Si O Si Si Si Si O O O O O O Si O O O Si O Si Si O Si Si O O O O O O Si O O O O Si O O O O Si Si Si O O O Si Si Si O O O O O O O Si O O O Si O O Si Si O O Hf Hf O Hf Hf O Hf O O O O O Hf O O O O Hf O O Hf Hf Hf Hf Hf O Hf O O Hf Hf O O O O O O O O Hf O O Hf O Hf O O O O O Hf O O Hf O O O O O Hf O O O O Hf O Hf O O O Hf O Ag O O C O O O C O Ag O C O O O O O O C C C", "tags": "111000101010110100111100010011000101110011101011010100111101110001110000212121122211121111122121111122212111222222222221211111122122211121121222111111111111111111111", "positions_angstrom": [[7.547, 0.587, 10.18], [1.308, 7.704, 9.9], [8.23, 6.284, 12.351], [3.056, 2.138, 5.359], [9.836, 2.84, 7.652], [6.588, 8.017, 8.609], [9.842, 5.933, 12.655], [6.633, 6.939, 7.405], [2.788, 8.195, 9.433], [5.746, 5.693, 6.917], [5.843, 3.702, 11.2], [9.728, 3.36, 6.098], [9.747, 9.809, 10.424], [1.412, 2.266, 13.723], [7.892, 8.933, 8.454], [3.79, 1.117, 12.791], [4.562, 0.267, 6.527], [6.863, 2.815, 7.592], [6.941, 6.468, 11.404], [2.396, 2.791, 11.392], [6.986, 2.767, 11.872], [6.827, 7.427, 10.086], [1.737, 2.535, 6.193], [1.404, 1.349, 7.269], [3.181, 6.99, 6.772], [1.03, 6.077, 10.07], [0.522, 5.616, 8.601], [4.098, 9.515, 7.393], [10.376, 0.683, 11.065], [7.835, 8.399, 15.313], [2.936, 9.624, 8.545], [5.341, 8.984, 8.282], [10.031, 4.957, 6.223], [1.272, 0.409, 11.909], [1.696, 6.51, 6.371], [2.252, 1.625, 12.503], [5.258, 9.808, 11.155], [1.129, 3.859, 15.7], [3.284, 7.019, 8.407], [5.412, 4.876, 8.278], [5.013, 0.063, 12.596], [0.333, 1.652, 9.835], [2.38, 5.309, 10.635], [1.871, 3.975, 6.961], [4.508, 4.168, 11.988], [6.883, 3.196, 5.997], [1.067, 3.86, 14.076], [2.884, 4.298, 11.806], [3.531, 8.483, 6.27], [2.273, 4.658, 13.267], [0.426, 2.668, 5.237], [4.776, 8.372, 11.843], [5.512, 3.273, 8.392], [0.095, 1.511, 8.225], [10.354, 5.775, 11.101], [6.61, 5.03, 10.783], [0.023, 7.06, 13.504], [10.177, 4.464, 13.418], [6.562, 4.777, 5.868], [6.563, 0.584, 12.871], [9.181, 1.271, 12.034], [8.588, 10.134, 9.278], [9.449, 0.382, 8.127], [4.343, 6.039, 6.192], [8.344, 2.953, 5.39], [7.576, 1.263, 11.691], [5.397, 2.825, 9.915], [5.714, 7.128, 12.259], [0.892, 5.282, 7.063], [4.426, 1.811, 6.15], [4.299, 2.592, 7.573], [5.72, 2.302, 5.302], [7.391, 1.863, 24.333], [2.228, 10.48, 19.057], [2.138, 0.72, 24.752], [0.445, 8.164, 20.59], [3.89, 1.87, 24.332], [9.299, 9.594, 21.072], [2.076, 5.557, 19.504], [2.135, 5.973, 24.76], [0.388, 3.123, 22.754], [9.138, 8.413, 24.702], [9.072, 1.594, 15.572], [0.487, 6.685, 19.052], [7.306, 8.361, 20.699], [5.643, 0.719, 24.756], [0.247, 4.077, 18.979], [2.137, 4.067, 21.045], [3.66, 6.528, 19.092], [7.265, 3.325, 20.578], [8.89, 7.133, 20.364], [0.386, 5.648, 22.946], [3.886, 7.123, 24.33], [5.472, 0.234, 19.454], [9.139, 9.781, 23.223], [3.966, 7.898, 20.546], [9.235, 5.491, 19.289], [9.194, 4.427, 21.098], [1.346, 2.893, 17.445], [7.981, 4.758, 15.265], [9.136, 5.971, 24.763], [0.387, 1.866, 24.333], [5.639, 9.784, 23.227], [3.977, 9.347, 19.058], [5.638, 5.975, 24.759], [2.157, 1.138, 17.401], [5.833, 7.149, 20.496], [7.39, 9.887, 19.328], [7.39, 0.398, 22.935], [5.637, 3.162, 24.707], [9.139, 3.158, 24.715], [2.137, 9.787, 23.224], [2.135, 8.414, 24.696], [0.387, 8.374, 22.743], [7.389, 7.12, 24.332], [0.387, 0.401, 22.937], [9.138, 4.53, 23.24], [7.397, 3.121, 22.754], [5.634, 8.416, 24.702], [0.384, 9.443, 18.954], [3.889, 8.375, 22.744], [2.089, 6.907, 21.054], [4.081, 3.137, 20.289], [8.718, 0.137, 17.255], [6.142, 9.103, 16.732], [0.213, 2.943, 20.703], [3.6, 1.259, 19.904], [7.393, 8.37, 22.746], [3.887, 5.648, 22.947], [2.083, 9.463, 20.981], [3.891, 0.401, 22.94], [5.638, 4.536, 23.238], [2.14, 3.161, 24.707], [0.838, 1.326, 19.846], [8.886, 1.951, 20.361], [2.749, 3.745, 18.618], [0.386, 7.122, 24.329], [5.569, 4.326, 21.123], [9.335, 0.265, 19.294], [9.137, 0.715, 24.753], [7.69, 4.379, 18.958], [7.39, 5.647, 22.946], [2.135, 4.534, 23.236], [3.89, 3.123, 22.75], [6.867, 1.863, 15.008], [5.728, 1.352, 17.741], [5.566, 9.581, 21.166], [4.935, 5.858, 16.517], [5.222, 3.381, 18.536], [9.958, 1.871, 17.627], [3.865, 5.606, 16.158], [5.529, 2.632, 17.532], [1.862, 9.894, 14.823], [0.811, 8.778, 12.678], [2.419, 8.851, 16.817], [9.234, 1.195, 16.727], [4.491, 9.154, 13.293], [5.941, 1.84, 20.544], [5.664, 3.108, 16.385], [3.586, 7.986, 10.837], [9.062, 5.862, 16.989], [6.014, 6.154, 16.831], [6.999, 8.759, 16.031], [8.498, 5.305, 16.124], [2.14, 9.382, 15.822]]}, "structure_after_r2SCAN": {"cell_angstrom": [10.5, 10.5, 30.0], "elements": "O O O O O Si Si O Si Si Si Si O O O O O O Si O O O Si O Si Si O Si Si O O O O O O Si O O O O Si O O O O Si Si Si O O O Si Si Si O O O O O O O Si O O O Si O O Si Si O O Hf Hf O Hf Hf O Hf O O O O O Hf O O O O Hf O O Hf Hf Hf Hf Hf O Hf O O Hf Hf O O O O O O O O Hf O O Hf O Hf O O O O O Hf O O Hf O O O O O Hf O O O O Hf O Hf O O O Hf O Ag O O C O O O C O Ag O C O O O O O O C C C", "tags": "111000101010110100111100010011000101110011101011010100111101110001110000212121122211121111122121111122212111222222222221211111122122211121121222111111111111111111111", "positions_angstrom": [[7.536, 0.594, 10.168], [1.282, 7.756, 9.833], [8.204, 6.39, 12.297], [3.056, 2.138, 5.359], [9.836, 2.84, 7.652], [6.588, 8.017, 8.609], [9.796, 6.026, 12.61], [6.633, 6.939, 7.405], [2.78, 8.204, 9.419], [5.746, 5.693, 6.917], [5.843, 3.716, 11.193], [9.728, 3.36, 6.098], [9.743, 9.825, 10.43], [1.42, 2.423, 13.653], [7.892, 8.933, 8.454], [3.779, 1.164, 12.728], [4.562, 0.267, 6.527], [6.863, 2.815, 7.592], [6.894, 6.492, 11.393], [2.402, 2.831, 11.309], [6.967, 2.775, 11.893], [6.782, 7.44, 10.081], [1.737, 2.535, 6.193], [1.404, 1.349, 7.269], [3.181, 6.99, 6.772], [1.029, 6.138, 10.036], [0.522, 5.616, 8.601], [4.098, 9.515, 7.393], [10.36, 0.704, 11.069], [7.746, 8.946, 14.826], [2.936, 9.624, 8.545], [5.341, 8.984, 8.282], [10.031, 4.957, 6.223], [1.25, 0.472, 11.922], [1.696, 6.51, 6.371], [2.243, 1.704, 12.464], [5.198, 9.808, 11.114], [1.143, 4.257, 15.504], [3.284, 7.019, 8.407], [5.412, 4.876, 8.278], [4.981, 0.086, 12.553], [0.325, 1.661, 9.831], [2.389, 5.345, 10.512], [1.871, 3.975, 6.961], [4.496, 4.208, 11.934], [6.883, 3.196, 5.997], [1.029, 4.023, 13.925], [2.881, 4.348, 11.691], [3.531, 8.483, 6.27], [2.216, 4.801, 13.088], [0.426, 2.668, 5.237], [4.726, 8.384, 11.833], [5.512, 3.273, 8.392], [0.095, 1.511, 8.225], [10.361, 5.912, 11.081], [6.631, 5.034, 10.787], [-0.069, 7.124, 13.54], [10.108, 4.534, 13.278], [6.562, 4.777, 5.868], [6.534, 0.566, 12.813], [9.159, 1.288, 12.025], [8.585, 10.138, 9.278], [9.449, 0.382, 8.127], [4.343, 6.039, 6.192], [8.344, 2.953, 5.39], [7.556, 1.261, 11.688], [5.418, 2.824, 9.912], [5.656, 7.131, 12.242], [0.892, 5.282, 7.063], [4.426, 1.811, 6.15], [4.299, 2.592, 7.573], [5.72, 2.302, 5.302], [7.428, 2.61, 23.911], [2.298, 11.169, 18.705], [2.175, 1.466, 24.33], [0.46, 8.887, 20.186], [3.927, 2.616, 23.91], [9.302, 10.338, 20.649], [2.125, 6.286, 19.083], [2.172, 6.72, 24.338], [0.424, 3.87, 22.332], [9.175, 9.16, 24.28], [9.116, 2.234, 15.124], [0.535, 7.428, 18.638], [7.349, 9.085, 20.286], [5.679, 1.466, 24.334], [0.29, 4.824, 18.594], [2.173, 4.827, 20.658], [3.72, 7.25, 18.692], [7.293, 4.061, 20.124], [8.949, 7.862, 19.984], [0.422, 6.395, 22.524], [3.922, 7.87, 23.908], [5.521, 0.992, 19.052], [9.175, 10.527, 22.801], [4.033, 8.618, 20.142], [9.293, 6.235, 18.87], [9.21, 5.163, 20.677], [1.421, 3.397, 17.258], [7.903, 5.638, 15.034], [9.172, 6.718, 24.341], [0.424, 2.613, 23.911], [5.676, 10.531, 22.805], [4.052, 10.062, 18.647], [5.674, 6.722, 24.337], [2.285, 1.688, 16.984], [5.884, 7.861, 20.109], [7.41, 10.574, 18.855], [7.427, 1.145, 22.513], [5.674, 3.908, 24.285], [9.176, 3.904, 24.293], [2.174, 10.534, 22.802], [2.171, 9.161, 24.274], [0.424, 9.121, 22.321], [7.425, 7.867, 23.91], [0.424, 1.148, 22.515], [9.174, 5.277, 22.818], [7.434, 3.868, 22.332], [5.671, 9.162, 24.28], [0.402, 10.213, 18.594], [3.925, 9.122, 22.322], [2.129, 7.654, 20.623], [4.108, 3.866, 19.956], [8.744, 0.716, 16.752], [6.004, 10.13, 15.81], [0.218, 3.686, 20.296], [3.678, 1.977, 19.495], [7.429, 9.117, 22.324], [3.924, 6.394, 22.525], [2.108, 10.217, 20.591], [3.928, 1.148, 22.518], [5.675, 5.282, 22.816], [2.176, 3.907, 24.285], [0.998, 2.225, 19.273], [8.946, 2.66, 19.915], [2.828, 4.43, 18.28], [0.423, 7.869, 23.907], [5.626, 5.066, 20.71], [9.303, 0.958, 18.827], [9.173, 1.461, 24.331], [7.798, 5.077, 18.485], [7.426, 6.394, 22.524], [2.172, 5.28, 22.814], [3.926, 3.87, 22.328], [6.964, 2.774, 14.74], [5.888, 2.171, 17.38], [5.624, 10.312, 20.737], [4.826, 6.792, 16.268], [5.326, 4.155, 18.245], [9.956, 2.444, 17.215], [3.778, 6.484, 15.878], [5.609, 3.446, 17.202], [1.986, 10.205, 14.622], [0.733, 8.872, 12.809], [2.263, 9.263, 16.722], [9.254, 1.795, 16.269], [4.462, 9.184, 13.269], [5.999, 2.55, 20.19], [5.657, 3.953, 16.061], [3.536, 7.976, 10.84], [9.003, 6.871, 16.663], [5.886, 7.136, 16.601], [6.887, 9.542, 15.331], [8.436, 6.251, 15.839], [2.132, 9.751, 15.678]]}, "run_times": ["melt and quench of 2 cells with the learned potential PET-MAD, 64 runs (165 atoms): 2,186 to 5,695 s each on 4 vCPUs (AMD EPYC, Intel Xeon).", "r²SCAN relaxation, 126 runs (165 atoms): 220 to 1,682 s each on 16 vCPUs (AMD EPYC, Intel Xeon).", "HSE06 single point, 4 runs (165 atoms): 579 to 944 s each on 16 vCPUs (AMD EPYC, Intel Xeon)."]}